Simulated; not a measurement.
{"material": "amorphous B₆₅Ca₃₅ oxide", "family": "silicate glasses and oxynitrides", "design": {"base": "B", "second": "Ca", "second_percent": 35, "third": null, "third_percent": 0, "fourth": null, "fourth_percent": 0, "nitrogen": 0}, "nominal_atomic_percent": {"B": 27.96, "Ca": 15.05, "O": 56.99}, "method": "One cell of this glass, which learned potentials quenched from the melt and DFT then relaxed. One cell's values scatter about the glass's. Springs kept the hot anions from pairing. So fast a quench leaves more disorder than a real glass has, and the composition may really crystallise or unmix. VASP then calculated the cells in r²SCAN+rVV10 at one k-point, without spin. A cell counts as relaxed if no force is over 0.15 eV/Å. A learned potential proposes how the ions follow a strain or a field, and directions in which it slides are pinned. That can leave one cell's modulus a fifth too high. The moduli are Voigt's averages, an upper bound. Neighbours are counted within 1.32 times the cation's usual distance to its three nearest anions, and their means are over the cations. The mean bond length averages each kind of bond's median. The formation energy is from the elements' crystals and molecules, whose runs had their own cutoff and k-meshes, with no correction. The electrons' responses are plain r²SCAN's. The spectrum is of independent electrons on a finer mesh, with the empty bands raised by HSE06's shift. Tauc's line is fitted where α is 30,000 to 200,000 per cm, and no gap is given where it ends well below the cells' lowest transitions. The index is at 633 nm, from ε∞ in a finite field, with that spectrum's dispersion.", "check_against_measurements": {"summary": "Against measurements on dense films and bulk glasses of oxides and oxynitrides, this method's mean error, and its root-mean-square error in a change, were: density 1% low and 5% (45 cases); Young's modulus 18% low and 21% (29 cases); index 1% high and 3% (34 cases); dielectric constant κ 3% low and 37% (76 cases); Tauc gap 13% low and 23% (31 cases, and 1 with no value). Over amorphous materials of all sorts, they were 1% high and 2% for 50 bond lengths, and 1% high and 13% for 53 coordination numbers. No formation energy or thermal conductivity was compared.", "properties": {"density": {"bar": "met", "least_change_taken_as_resolved": "12%"}, "Young's modulus": {"bar": "missed, with an error in a change of 21% (23% among films), against a bar of 11% and 64% for predicting no change", "least_change_taken_as_resolved": "26%"}, "refractive index": {"bar": "missed, with an error in a change of 4.1% among films, against a bar of 3.5% and 19% for predicting no change", "least_change_taken_as_resolved": "7%"}, "dielectric constant κ": {"bar": "missed, with an error in a change of 37% (45% among films), against a bar of 15% and 90% for predicting no change", "least_change_taken_as_resolved": "57%"}, "Tauc gap": {"bar": "missed, with an error in a change of 23%, against a bar of 9% and 39% for predicting no change", "least_change_taken_as_resolved": "26%"}, "mean bond length": {"bar": "missed, with an error in a change of 2.7% among films, against a bar of 2% and 22% for predicting no change", "least_change_taken_as_resolved": "4%"}, "mean coordination number": {"bar": "missed, with an error in a change of 13% (15% among films), against a bar of 10% and 69% for predicting no change", "least_change_taken_as_resolved": "17%"}}}, "atoms_in_the_cell": {"B": 28, "Ca": 15, "O": 57}, "density_g_per_cm3": 2.583, "youngs_modulus_gpa": 67.888, "mean_coordination": 4.372, "mean_bond_length_angstrom": 1.951, "formation_energy_ev_per_atom": -2.877, "static_dielectric_constant": 8.041, "refractive_index": 1.625, "tauc_gap_ev": 7.002, "bulk_modulus_gpa": 53.457, "shear_modulus_gpa": 26.347, "electronic_dielectric_constant": 2.601, "hse06_gap_between_levels_at_gamma_ev": 6.007, "failures": [], "structure_from_the_learned_potential": {"cubic_cell_side_angstrom": 10.527, "positions_angstrom": {"B": [[0.208, 9.476, 0.613], [3.121, 4.028, 2.419], [9.748, 2.701, 5.338], [8.543, 6.021, 3.099], [3.97, 2.818, 0.566], [1.842, 1.116, 5.126], [10.248, 7.414, 4.378], [9.306, 6.239, 8.631], [6.822, 5.607, 7.07], [9.874, 7.767, 6.775], [1.254, 6.457, 5.99], [9.269, 3.851, 2.075], [3.458, 7.626, 0.625], [3.353, 5.508, 6.556], [9.552, 9.154, 2.817], [7.559, 10.432, 2.091], [3.388, 10.232, 7.704], [3.43, 6.552, 2.232], [9.013, 4.666, 6.672], [8.005, 1.18, 8.412], [4.365, 6.086, 4.461], [5.835, 0.101, 8.104], [2.623, 5.368, 8.958], [6.684, 5.363, 9.595], [8.855, 9.86, 6.989], [5.348, 10.362, 3.076], [4.933, 3.91, 5.356], [2.03, 3.093, 9.738]], "Ca": [[0.734, 1.834, 2.251], [6.162, 5.562, 1.757], [5.006, 2.891, 7.984], [0.907, 4.55, 4.042], [1.754, 8.261, 8.576], [5.043, 7.639, 8.342], [7.099, 8.089, 4.977], [9.491, 3.858, 10.012], [7.112, 1.107, 5.117], [0.413, 1.098, 7.897], [3.196, 0.069, 0.32], [8.178, 8.566, 9.872], [0.487, 6.555, 1.023], [7.005, 2.049, 0.557], [3.285, 9.01, 4.358]], "O": [[9.457, 5.019, 7.943], [3.359, 6.024, 7.946], [7.745, 4.917, 6.276], [10.288, 2.541, 4.116], [8.397, 2.133, 9.218], [2.395, 0.055, 8.57], [8.816, 0.065, 8.207], [3.372, 9.098, 6.968], [9.005, 7.381, 7.924], [0.642, 7.069, 7.03], [5.518, 9.788, 4.313], [8.899, 2.655, 1.587], [6.18, 9.521, 8.717], [9.349, 7.322, 5.513], [2.59, 2.497, 0.359], [1.1, 6.954, 4.724], [6.952, 4.386, 10.503], [7.655, 10.309, 0.784], [4.562, 0.519, 7.707], [2.557, 7.667, 1.73], [10.081, 9.214, 6.879], [2.901, 3.986, 9.076], [2.45, 3.12, 3.084], [1.813, 6.041, 9.755], [4.846, 2.144, 10.355], [5.628, 2.801, 5.467], [0.816, 2.784, 9.346], [9.854, 6.379, 3.36], [7.822, 9.771, 6.182], [9.854, 8.763, 1.526], [1.788, 1.754, 6.206], [4.233, 3.741, 1.562], [1.969, 5.298, 6.138], [1.95, 0.369, 4.113], [6.341, 6.775, 6.7], [8.31, 4.699, 2.687], [9.889, 4.059, 5.824], [4.265, 6.941, 3.377], [3.878, 6.542, 5.63], [3.531, 8.418, 10.099], [10.506, 4.342, 1.732], [6.442, 4.907, 8.249], [0.135, 8.907, 9.93], [6.493, 0.663, 2.656], [2.69, 5.36, 2.498], [8.443, 9.946, 3.066], [6.572, 6.681, 9.884], [9.391, 6.216, 9.965], [9.137, 1.802, 6.12], [7.504, 6.857, 3.106], [4.117, 4.292, 6.43], [4.262, 6.552, 0.997], [4.957, 4.851, 4.278], [0.981, 10.488, 1.03], [10.301, 8.735, 3.84], [6.71, 1.195, 7.87], [4.277, 10.208, 2.305]]}}, "structure_relaxed_by_dft": {"cubic_cell_side_angstrom": 10.529, "positions_angstrom": {"B": [[0.228, 9.594, 0.474], [3.187, 4.023, 2.498], [9.595, 2.75, 5.27], [8.513, 5.871, 3.119], [4.072, 2.81, 0.656], [1.501, 0.953, 5.328], [10.23, 7.337, 4.32], [9.366, 6.333, 8.602], [6.821, 5.635, 7.03], [9.873, 7.848, 6.704], [1.243, 6.478, 5.996], [9.31, 3.738, 2.069], [3.5, 7.604, 0.642], [3.313, 5.549, 6.634], [9.551, 9.031, 2.636], [7.532, 10.333, 1.99], [3.455, 10.254, 7.717], [3.438, 6.563, 2.273], [9.023, 4.698, 6.666], [8.085, 1.287, 8.317], [4.302, 6.132, 4.531], [5.874, 0.165, 8.123], [2.653, 5.409, 9.058], [6.732, 5.378, 9.55], [8.841, 9.943, 6.818], [5.308, 10.288, 3.061], [4.836, 3.933, 5.408], [2.124, 3.134, 9.869]], "Ca": [[0.84, 1.771, 2.356], [6.185, 5.452, 1.725], [4.998, 2.934, 8.023], [0.936, 4.504, 4.104], [1.802, 8.251, 8.602], [5.087, 7.657, 8.325], [7.097, 8.086, 4.908], [9.588, 3.948, 9.991], [6.901, 1.117, 5.03], [0.428, 0.89, 8.449], [3.292, 0.057, 0.337], [8.215, 8.612, 9.776], [0.526, 6.478, 1.157], [7.144, 2.022, 0.397], [3.24, 9.053, 4.429]], "O": [[9.464, 5.098, 7.932], [3.324, 6.087, 8.018], [7.755, 4.946, 6.263], [10.293, 2.544, 4.122], [8.642, 2.179, 9.111], [2.542, 0.047, 8.672], [8.808, 0.145, 8.024], [3.381, 9.13, 6.966], [9.026, 7.462, 7.874], [0.659, 7.179, 6.996], [5.474, 9.752, 4.31], [8.975, 2.549, 1.536], [6.207, 9.555, 8.688], [9.341, 7.338, 5.459], [2.693, 2.489, 0.457], [1.075, 6.891, 4.699], [7.058, 4.388, 10.437], [7.693, 10.328, 0.679], [4.619, 0.558, 7.644], [2.558, 7.643, 1.716], [10.061, 9.283, 6.719], [2.996, 4.044, 9.219], [2.525, 3.114, 3.176], [1.823, 6.066, 9.853], [4.939, 2.155, 10.418], [5.496, 2.805, 5.499], [0.911, 2.846, 9.477], [9.822, 6.247, 3.375], [7.774, 9.826, 6.052], [9.912, 8.764, 1.315], [1.312, 1.49, 6.444], [4.327, 3.733, 1.659], [1.935, 5.315, 6.214], [1.806, 0.341, 4.257], [6.342, 6.805, 6.657], [8.306, 4.553, 2.675], [9.899, 4.063, 5.843], [4.191, 6.991, 3.454], [3.832, 6.589, 5.712], [3.586, 8.389, 10.11], [0.007, 4.284, 1.745], [6.416, 4.939, 8.212], [0.096, 9.292, 9.694], [6.465, 0.536, 2.576], [2.711, 5.347, 2.508], [8.369, 9.696, 2.923], [6.628, 6.693, 9.856], [9.514, 6.348, 9.936], [8.721, 1.976, 5.898], [7.464, 6.699, 3.135], [4.07, 4.332, 6.515], [4.328, 6.564, 1.066], [4.856, 4.879, 4.335], [1.049, 10.518, 0.999], [10.336, 8.588, 3.624], [6.713, 1.314, 8.045], [4.197, 10.171, 2.341]]}}, "run_times": ["melt and quench on the learned potential PET-MAD-S 1.6 (with VASP's single points, to correct its pressure), 6 runs (100 atoms): 5,615 to 8,321 s each on 4 vCPUs (AMD EPYC).", "r²SCAN+rVV10 relaxation in VASP, 6 runs (100 atoms): 204 to 2,622 s each on 16 vCPUs (AMD EPYC, Intel Xeon).", "r²SCAN response to a field in VASP, 4 runs (100 atoms): 659 to 1,983 s each on 16 vCPUs (AMD EPYC).", "r²SCAN+rVV10 force constants in VASP, 4 runs (100 atoms): 418 to 787 s each on 16 vCPUs (AMD EPYC, Intel Xeon).", "r²SCAN+rVV10 elastic constants in VASP, 6 runs (100 atoms): 694 to 1,130 s each on 16 vCPUs (AMD EPYC, Intel Xeon).", "HSE06 levels in VASP, 4 runs (100 atoms): 173 to 349 s each on 16 vCPUs (AMD EPYC, Intel Xeon).", "r²SCAN optical spectrum in VASP, 4 runs (100 atoms): 239 to 1,322 s each on 16 vCPUs (AMD EPYC, Intel Xeon)."]}